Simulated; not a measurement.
{"material": "amorphous SiO₂/largely crystalline HfO₂ with an oxide layer of 75% Nb and 25% Sn", "family": "dipole layers between amorphous silica and largely crystalline hafnia", "design": {"dopant": "Nb", "codopant": "Sn", "share": 25}, "added_cations_1e14_per_cm2": {"Nb": 5.44, "Sn": 1.81}, "method": "Learned potentials made this structure. NEP89 quenched the two films, and PET-MAD relaxed them, and then, with every mass set to 25 u, melted the middle of the stack at 5000 K, held it at 3200 K for 4.5 ps, cooled it to 1400 K in 9 ps and then to 100 K, and relaxed it. r²SCAN at 500 eV (PAW, Γ point, dipole correction) then relaxed it for up to 12 steps, towards 0.12 eV/Å. Atoms tagged 0 stayed where the potentials put them, and those tagged 2 moved as one body. The undoped stacks' and crystalline oxides' values were calculated beforehand in the DFT code, with the same PAW files. A threshold shift is the vacuum step of a blank, which is the same stack with a layer of HfO₂, less this stack's.", "check_against_measurements": "This method missed its check: for six elements, differences between mean shifts were 0.32 V off, where 0.25 was allowed and predicting no change gives 0.44. That supports a large change's direction, and not its size. The other quantities are unchecked. No measured shift was compared for Nb. No measured shift was compared for Sn.", "limits": "There is no silicon channel, gate metal or fixed charge, and the layer was put at the interface by hand. The potentials have no explicit long-range electrostatics. PET-MAD's energies favour large dipoles more than r²SCAN's do, so it probably exaggerates differences between layers. The slab's free faces can set its gap. The melt's height is fixed by an assumed volume for each oxide, which the added thickness mostly repeats.", "note": "This is one small glass. Its step scatters from glass to glass by 0.6 to 1.2 V, depending on the layer, so only the mean of many is a prediction. A state's shares are as the DFT code divides it among the atoms, and another division would give other shares.", "zero_of_the_shifts": "The blank only adds HfO₂ to HfO₂, which should shift nothing, yet its vacuum step lies 0.26 ± 0.05 V from that of the stack with no layer, for an unknown cause. So the zero of these shifts is unsure by about that much, and those from the blank were mostly more negative than the measured ones. This layer's mean shift is negative from the blank and positive from the stack with no layer, so the calculation doesn't show which way it moves a threshold.", "threshold_shift_of_all_cells_V": {"mean": -0.261, "standard_error": 0.077, "cells": 123, "mean_from_the_stack_with_no_layer": 0.012}, "left_out_of_the_mean_because": "the gap was under 0.2 eV", "r2SCAN": {"vacuum_step_hafnia_less_silica_eV": -1.577, "slab_gap_eV": 0.004, "highest_filled_state_shares": {"O": 0.84, "Si": 0.01, "Hf": 0.02, "Nb": 0.01, "Sn": 0.12}, "lowest_empty_state_shares": {"O": 0.67, "Si": 0.02, "Hf": 0.01, "Nb": 0.01, "Sn": 0.29}, "threshold_shift_V": 0.287, "largest_force_left_eV_per_angstrom": 0.827, "dopants": {"Nb": {"effective_coordination_number": 4.92, "oxygen_bond_angstrom": 1.947, "share_of_its_oxygens_on_Si": 0.1, "share_of_its_oxygens_on_Hf": 0.83}, "Sn": {"effective_coordination_number": 3.9, "oxygen_bond_angstrom": 2.026, "share_of_its_oxygens_on_Si": 0.38, "share_of_its_oxygens_on_Hf": 0.62}}, "Si_O_Si_bridges": 42, "oxygens_on_one_Si": 12, "O_O_bonds": 0}, "structure_from_the_learned_potentials": {"cell_angstrom": [10.5, 10.5, 30.0], "elements": "O Si O Si O O O Si Si Si Si O O O O O O O Si O O O O O O O O Si Si O O O Si Si Si Si O O O O O Si O Si Si O O Si O O O Si Si Si O O Si O O O O O O O O O O Si Si O O Si O O O Hf Hf O O O O Hf Hf O O Hf O O O Hf Hf O Hf O O O O O O Hf Hf Hf O Hf Hf O O O O O O O O O Hf Hf Hf O O O O Hf Hf O O O Hf O O Hf O Hf Hf O Hf O O O O Hf O O O O O O Nb O Nb Nb O O O O O O O Sn O O O O O Nb Nb O Nb O Sn O O", "tags": "000111001000100001110011001000101100001100001110000111111100111110111110122111221122221221111121112222111211111111122221222222111121212122122222111111111111111111111111111", "positions_angstrom": [[5.39, 8.342, 5.981], [2.246, 3.444, 6.065], [2.34, 6.485, 8.049], [2.266, 8.522, 11.68], [8.59, 3.057, 10.832], [6.086, 9.706, 12.67], [1.194, 2.421, 5.347], [0.856, 8.887, 6.563], [7.446, 3.885, 10.116], [4.861, 2.137, 6.679], [2.404, 6.354, 6.42], [0.125, 1.775, 7.672], [9.262, 9.933, 10.791], [1.341, 10.381, 6.126], [5.27, 7.155, 8.296], [6.27, 3.005, 6.691], [5.158, 4.375, 8.54], [3.679, 3.239, 10.463], [1.451, 0.956, 11.252], [8.669, 9.338, 19.099], [3.773, 2.955, 5.772], [7.704, 4.504, 8.575], [8.006, 0.952, 12.651], [4.472, 5.537, 11.489], [3.962, 6.274, 6.051], [1.108, 8.76, 8.161], [2.552, 7.783, 10.266], [6.443, 4.4, 7.544], [5.823, 9.786, 6.594], [7.312, 9.922, 6.006], [6.891, 0.284, 10.43], [1.628, 7.661, 5.825], [7.907, 6.958, 15.836], [5.939, 5.614, 12.195], [0.986, 2.712, 8.652], [5.941, 8.342, 9.152], [6.418, 5.698, 6.552], [5.719, 9.681, 8.223], [1.539, 9.864, 11.113], [1.244, 7.747, 12.619], [4.353, 1.982, 8.23], [0.433, 1.247, 6.169], [5.031, 0.62, 6.121], [8.786, 10.09, 6.558], [9.392, 0.174, 12.251], [5.132, 8.484, 10.501], [3.657, 8.677, 12.513], [1.553, 7.498, 9.062], [9.752, 8.802, 6.295], [9.444, 0.815, 5.706], [1.853, 4.984, 5.73], [3.295, 4.464, 11.45], [0.4, 5.166, 10.351], [5.222, 8.482, 12.112], [0.039, 1.352, 12.013], [2.686, 1.259, 12.217], [6.503, 0.646, 12.034], [6.24, 2.771, 10.044], [0.121, 3.906, 9.299], [8.699, 10.322, 8.174], [7.535, 8.386, 9.448], [6.061, 7.18, 12.562], [6.162, 4.722, 13.526], [0.291, 6.604, 9.579], [1.519, 1.736, 9.84], [2.088, 3.343, 7.664], [1.934, 5.034, 10.889], [8.092, 9.927, 9.674], [4.807, 3.036, 9.365], [6.994, 5.151, 11.051], [5.323, 1.641, 12.568], [5.295, 6.881, 6.694], [3.674, 3.109, 19.165], [7.79, 0.568, 24.649], [7.462, 9.318, 22.836], [1.855, 4.093, 19.191], [0.871, 2.281, 16.392], [0.669, 0.596, 21.014], [10.231, 0.572, 24.598], [4.933, 9.324, 22.639], [6.318, 7.149, 15.719], [4.294, 2.867, 17.147], [1.1, 4.067, 23.124], [2.539, 4.066, 24.651], [4.98, 7.572, 24.598], [8.936, 5.818, 24.224], [1.272, 6.446, 15.082], [7.79, 4.067, 24.653], [2.213, 2.317, 22.836], [5.756, 5.245, 15.413], [7.419, 7.536, 19.22], [3.204, 9.173, 18.792], [8.15, 3.965, 17.572], [3.626, 0.626, 20.663], [2.54, 0.566, 24.65], [3.76, 7.681, 20.737], [0.336, 2.662, 19.008], [0.453, 0.509, 17.243], [7.462, 2.319, 22.837], [3.684, 5.817, 24.225], [3.685, 9.316, 24.224], [6.35, 4.069, 23.126], [8.382, 5.539, 18.909], [9.772, 5.665, 20.524], [10.159, 9.374, 20.532], [2.212, 9.318, 22.836], [9.645, 3.207, 16.505], [2.114, 3.51, 17.234], [0.891, 7.697, 21.04], [0.699, 5.795, 19.125], [0.43, 8.905, 15.986], [0.928, 3.969, 21.04], [7.969, 0.318, 17.249], [6.184, 9.287, 19.074], [4.846, 2.135, 20.484], [1.099, 0.568, 23.125], [8.936, 2.318, 24.226], [10.231, 4.073, 24.595], [10.185, 2.325, 22.64], [6.238, 7.436, 21.015], [7.791, 7.567, 24.65], [1.1, 7.568, 23.122], [8.935, 9.317, 24.225], [2.54, 7.566, 24.648], [10.184, 9.327, 22.639], [10.184, 5.826, 22.639], [4.672, 9.473, 20.436], [8.899, 3.887, 20.973], [4.051, 4.769, 16.403], [0.103, 8.004, 14.207], [2.212, 5.816, 22.836], [2.186, 7.366, 19.46], [6.35, 7.568, 23.124], [0.708, 8.894, 18.695], [6.349, 0.567, 23.124], [5.69, 4.147, 20.936], [7.463, 5.817, 22.838], [10.231, 7.573, 24.595], [3.144, 5.471, 20.092], [3.685, 2.317, 24.226], [4.935, 2.323, 22.642], [4.98, 4.072, 24.597], [4.981, 0.569, 24.596], [4.934, 5.826, 22.641], [6.194, 0.584, 20.971], [1.892, 2.073, 14.666], [9.816, 2.318, 20.533], [8.814, 7.312, 14.575], [3.576, 2.169, 13.626], [2.194, 9.796, 17.297], [4.189, 6.379, 14.566], [2.99, 8.662, 16.013], [8.384, 7.775, 17.182], [8.158, 2.428, 18.987], [2.73, 6.607, 17.721], [2.981, 0.933, 17.104], [4.517, 2.196, 15.249], [9.245, 3.575, 12.691], [7.923, 5.335, 16.034], [6.24, 3.657, 16.937], [5.752, 6.254, 18.882], [8.762, 0.667, 20.543], [8.866, 7.471, 20.641], [7.346, 0.61, 19.002], [2.911, 6.664, 15.834], [3.234, 3.885, 12.986], [4.95, 5.909, 20.498], [5.664, 1.547, 18.63], [9.536, 9.504, 17.259], [9.992, 5.169, 11.654], [9.877, 9.703, 13.413]]}, "structure_after_r2SCAN": {"cell_angstrom": [10.5, 10.5, 30.0], "elements": "O Si O Si O O O Si Si Si Si O O O O O O O Si O O O O O O O O Si Si O O O Si Si Si Si O O O O O Si O Si Si O O Si O O O Si Si Si O O Si O O O O O O O O O O Si Si O O Si O O O Hf Hf O O O O Hf Hf O O Hf O O O Hf Hf O Hf O O O O O O Hf Hf Hf O Hf Hf O O O O O O O O O Hf Hf Hf O O O O Hf Hf O O O Hf O O Hf O Hf Hf O Hf O O O O Hf O O O O O O Nb O Nb Nb O O O O O O O Sn O O O O O Nb Nb O Nb O Sn O O", "tags": "000111001000100001110011001000101100001100001110000111111100111110111110122111221122221221111121112222111211111111122221222222111121212122122222111111111111111111111111111", "positions_angstrom": [[5.39, 8.342, 5.981], [2.246, 3.444, 6.065], [2.34, 6.485, 8.049], [2.364, 8.506, 11.623], [8.596, 2.959, 10.699], [6.173, 9.66, 12.711], [1.194, 2.421, 5.347], [0.856, 8.887, 6.563], [7.442, 3.882, 10.07], [4.861, 2.137, 6.679], [2.404, 6.354, 6.42], [0.125, 1.775, 7.672], [9.339, 9.912, 10.772], [1.341, 10.381, 6.126], [5.27, 7.155, 8.296], [6.27, 3.005, 6.691], [5.158, 4.375, 8.54], [3.677, 3.232, 10.452], [1.583, 1.016, 11.289], [9.356, 9.178, 19.056], [3.773, 2.955, 5.772], [7.704, 4.504, 8.575], [8.143, 0.912, 12.674], [4.665, 5.395, 11.549], [3.962, 6.274, 6.051], [1.108, 8.76, 8.161], [2.642, 7.87, 10.17], [6.443, 4.4, 7.544], [5.823, 9.786, 6.594], [7.312, 9.922, 6.006], [6.971, 0.277, 10.461], [1.628, 7.661, 5.825], [8.213, 6.832, 15.816], [6.146, 5.559, 12.214], [0.986, 2.712, 8.652], [5.941, 8.342, 9.152], [6.418, 5.698, 6.552], [5.719, 9.681, 8.223], [1.654, 9.916, 11.214], [1.3, 7.634, 12.417], [4.353, 1.982, 8.23], [0.433, 1.247, 6.169], [5.031, 0.62, 6.121], [8.786, 10.09, 6.558], [9.519, 0.087, 12.245], [5.194, 8.465, 10.537], [3.726, 8.582, 12.537], [1.553, 7.498, 9.062], [9.752, 8.802, 6.295], [9.444, 0.815, 5.706], [1.853, 4.984, 5.73], [3.38, 4.45, 11.469], [0.501, 5.126, 10.371], [5.306, 8.432, 12.137], [0.107, 1.366, 12.054], [2.818, 1.376, 12.218], [6.618, 0.582, 12.057], [6.219, 2.798, 10.088], [0.121, 3.906, 9.299], [8.699, 10.322, 8.174], [7.545, 8.382, 9.451], [6.129, 7.127, 12.617], [6.685, 4.599, 13.42], [0.331, 6.592, 9.674], [1.525, 1.757, 9.862], [2.088, 3.343, 7.664], [2.037, 5.076, 10.899], [8.141, 9.902, 9.665], [4.802, 3.035, 9.356], [7.166, 5.187, 11.0], [5.497, 1.626, 12.6], [5.295, 6.881, 6.694], [4.287, 2.89, 19.175], [8.49, 0.418, 24.592], [8.162, 9.168, 22.779], [2.521, 3.934, 19.137], [1.332, 2.194, 16.544], [1.359, 0.454, 20.931], [10.93, 0.423, 24.541], [5.633, 9.174, 22.583], [6.609, 6.886, 15.689], [4.942, 2.618, 17.227], [1.799, 3.918, 23.068], [3.239, 3.916, 24.594], [5.68, 7.422, 24.541], [9.635, 5.668, 24.168], [1.782, 6.485, 14.871], [8.49, 3.918, 24.596], [2.912, 2.168, 22.78], [6.22, 4.876, 15.445], [8.088, 7.404, 19.195], [3.927, 8.996, 18.692], [8.708, 3.863, 17.608], [4.317, 0.431, 20.626], [3.24, 0.417, 24.594], [4.412, 7.518, 20.677], [0.958, 2.506, 18.859], [1.23, 0.318, 17.194], [8.162, 2.169, 22.781], [4.384, 5.667, 24.169], [4.385, 9.166, 24.168], [7.049, 3.919, 23.069], [9.068, 5.439, 18.89], [10.445, 5.56, 20.494], [10.845, 9.245, 20.499], [2.912, 9.168, 22.779], [10.147, 3.16, 16.458], [2.772, 3.328, 17.173], [1.572, 7.553, 20.961], [1.366, 5.632, 19.099], [0.853, 8.77, 15.793], [1.634, 3.743, 20.957], [8.754, 0.24, 17.246], [6.876, 9.175, 19.016], [5.518, 1.956, 20.475], [1.798, 0.418, 23.068], [9.636, 2.168, 24.169], [10.93, 3.923, 24.538], [10.884, 2.175, 22.584], [6.888, 7.329, 20.95], [8.49, 7.418, 24.593], [1.799, 7.418, 23.066], [9.635, 9.168, 24.168], [3.239, 7.416, 24.592], [10.883, 9.177, 22.582], [10.883, 5.677, 22.582], [5.375, 9.292, 20.414], [9.601, 3.756, 20.935], [4.781, 4.721, 16.836], [0.318, 7.888, 14.094], [2.912, 5.666, 22.779], [2.835, 7.22, 19.392], [7.049, 7.418, 23.068], [1.377, 8.757, 18.614], [7.048, 0.417, 23.067], [6.339, 4.003, 20.855], [8.162, 5.667, 22.782], [10.93, 7.423, 24.539], [3.85, 5.362, 19.827], [4.384, 2.167, 24.17], [5.634, 2.174, 22.585], [5.68, 3.922, 24.541], [5.68, 0.419, 24.54], [5.633, 5.676, 22.584], [6.895, 0.438, 20.916], [2.352, 1.86, 14.81], [10.496, 2.188, 20.475], [9.081, 7.118, 14.501], [3.817, 2.213, 13.662], [2.956, 9.678, 17.235], [4.568, 5.777, 14.558], [3.611, 8.651, 15.772], [8.795, 7.704, 17.086], [8.782, 2.321, 18.995], [3.06, 6.636, 17.484], [3.896, 0.724, 17.042], [4.935, 2.724, 15.126], [9.281, 3.344, 12.498], [8.314, 5.216, 16.084], [6.866, 3.343, 16.91], [6.462, 6.102, 18.835], [9.446, 0.526, 20.496], [9.53, 7.35, 20.63], [8.033, 0.459, 18.983], [3.376, 6.713, 15.683], [3.257, 3.856, 12.987], [5.624, 5.769, 20.434], [6.322, 1.391, 18.6], [10.211, 9.322, 17.245], [10.122, 4.978, 11.723], [10.031, 9.611, 13.381]]}, "run_times": ["melt and quench of 2 cells with the learned potential PET-MAD, 64 runs (171 atoms): 3,361 to 6,929 s each on 4 vCPUs (AMD EPYC, Intel Xeon).", "r²SCAN relaxation, 128 runs (171 atoms): 155 to 892 s each on 16 vCPUs (AMD EPYC, Intel Xeon).", "HSE06 single point, 4 runs (171 atoms): 633 to 824 s each on 16 vCPUs (AMD EPYC, Intel Xeon)."]}